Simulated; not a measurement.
{"formula": "TlHgPuBr6", "space_group": "P-31c", "property": "orbital make-up of the electronic states", "method": {"name": "r²SCAN+U (U = 1 eV on Pu), with Löwdin's projections of the states", "program": "dft", "known_error": "We haven't tested it with a U on an f shell, and without a U another choice of orbitals often changes a share by 10 to 60% of itself, and typically moves a centre by 0.1 eV, or by 0.3 for an early metal's d and 0.7 for a metal's p."}, "notes": ["The DFT code projects the states on free atoms' orbitals, made orthogonal by Löwdin's method, and our own script averages over energy, so counts and shares are approximate.", "A shell's centre is the mean energy of the middle 80% of its filled states, over all its element's atoms, and its marks are the means around their 10% and 90% points. Its count includes its share of the bonds, so a formally empty shell has one too.", "Energies are from the valence-band top, and states are counted down to −12 eV, or −17 for Tl 6s, Tl 6p, Hg 5d, Pu 6d and Br 4p. A shell may have gaps between its marks, so its centre is a mean and needn't be a level. Weight in a distant band can pull a mark far out, and the centre too.", "The U lowers the filled states of the shell that it acts on and raises the empty ones, so these figures depend on its size.", "In reality the 5f states of Pu are much changed by spin–orbit coupling and by correlation, which are left out, so their figures are only a rough guide.", "The shares of the highest filled and the lowest empty state are means over any states that are degenerate with them. Those within 0.3 eV can differ, since a flatter band nearby can outweigh that state.", "The rest of the states lies in shells that aren't named, such as most elements' outer s, or in no orbital, as between the atoms. Most metals' empty p shells aren't projected on, so their neighbours' counts and shares take in part of that weight.", "The d shell of Pu is wide enough to take in part of the neighbours' states, so its weight in the filled states can be too high.", "These states are calculated without spin–orbit coupling, which would split Br 4p, Hg 5d and Tl 6p.", "The remaining notes are on the crystal's structure and ground state.", "With spin–orbit coupling a gap in r²SCAN+U is usually too narrow, so it needn't be nearer the real one than the gap without.", "r²SCAN+U can choose the wrong magnetic order, or give one to a crystal that really has none."], "caution": "The crystal's structure or ground state is in some doubt; see the notes after the results.", "values": {"filled_shells": {"Tl 6s": {"electrons_per_atom": 2.0, "centre_eV": -3.65, "lower_mark_eV": -4.8, "upper_mark_eV": -0.7}, "Tl 6p": {"electrons_per_atom": 0.7, "centre_eV": null, "lower_mark_eV": null, "upper_mark_eV": -1.2}, "Hg 5d": {"electrons_per_atom": 10.0, "centre_eV": -5.96, "lower_mark_eV": -6.2, "upper_mark_eV": -5.0}, "Pu 6d": {"electrons_per_atom": 1.8, "centre_eV": null, "lower_mark_eV": null, "upper_mark_eV": -1.5}, "Pu 5f": {"electrons_per_atom": 5.2, "centre_eV": -0.57, "lower_mark_eV": -1.8, "upper_mark_eV": 0.0}, "Br 4p": {"electrons_per_atom": 5.4, "centre_eV": -1.91, "lower_mark_eV": -3.4, "upper_mark_eV": -0.9}}, "shares_within_0.3_eV_of_the_valence_band_top_percent": {"Pu 5f": 83, "Br 4p": 15, "Tl 6s": 1, "the rest": 1}, "shares_within_0.3_eV_of_the_conduction_band_bottom_percent": {"Pu 5f": 75, "Br 4p": 10, "Pu 6d": 2, "Tl 6p": 1, "the rest": 12}, "shares_of_the_highest_filled_state_percent": {"Pu 5f": 91, "Br 4p": 8, "Tl 6s": 1, "the rest": 1}, "shares_of_the_lowest_empty_state_percent": {"Pu 5f": 73, "Br 4p": 8, "Pu 6d": 3, "Tl 6p": 2, "the rest": 16}, "other_spins_edge_below_the_valence_band_top_eV": 0.36, "other_spins_edge_above_the_conduction_band_bottom_eV": 0.12, "top_and_bottom_have_opposite_spins": false}, "structure": {"cell": {"a": 7.377, "c": 14.291}, "sites": [["Tl", "2b", 0, 0, 0], ["Hg", "2c", "1/3", "2/3", 0.25], ["Pu", "2d", "2/3", "1/3", 0.25], ["Br", "12i", 0.0063, 0.3696, 0.1348]], "relaxed_in": "r²SCAN+U (U = 1 eV on Pu)", "starting_structure": "a calculated one from the Alexandria database"}, "ground_state": {"method": "r²SCAN+U", "program": "dft", "energy_above_hull_meV_per_atom": 47, "magnetic_order": "ferromagnetic", "kind_of_order_is_decided_in_this_method": false}, "notes_on_the_results": {"notes": ["Part of Tl 6p lies far down, among the s bands, which pull its lower mark down to −14.2 eV, and can pull its centre too, which comes out at −4.30 eV, so neither is given as a value.", "Part of Pu 6d lies far down, among the s bands, which pull its lower mark down to −14.2 eV, and can pull its centre too, which comes out at −4.68 eV, so neither is given as a value.", "The remaining notes are on the crystal's structure and ground state.", "The ground state's moments on plutonium are the spins alone, without the orbital moments that spin–orbit coupling brings. The real moments on plutonium, and their order, may be quite different, or they may vanish.", "The magnetic order is undecided, since the lowest states are too close to rank with confidence. The spins lie 7.4 Å or more apart and hardly couple, so they would be paramagnetic at all but the lowest temperatures.", "An order of the f orbitals strains the crystal by up to 0.3% and shifts atoms by up to 0.03 Å, which is averaged out in the structure that is given.", "The electrons with a U may settle in several states, and this is the lowest that a search found in this cell."]}, "run_times": {"this_property": ["r²SCAN+U single point with density of states (18 atoms, 48 k-points, 324-point k-mesh for the density of states, spin-polarised): 4.4 min on 16 vCPUs (Intel Xeon)."]}}